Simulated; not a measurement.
{"formula": "Ca2SeS", "space_group": "R-3m", "property": "band gap under pressure", "method": {"name": "r²SCAN, from cells of slightly less and more volume with the shape and atoms relaxed, at 0 K", "program": "dft", "known_error": "In our tests of r²SCAN on nine mostly stiff crystals without moments, the gap's dE/d ln V was on average 1.0 eV from the measured one and its dE/dP 7 meV per GPa, though a soft crystal's error per GPa can be many times that."}, "notes": ["The remaining notes are on the crystal's structure and ground state.", "The gap in r²SCAN is typically 20 to 30% too narrow, by our tests."], "values": {"gap_slope_with_pressure_meV_per_GPa": -42.5, "gap_slope_with_log_volume_eV": 2.4, "least_direct_gap_slope_with_log_volume_eV": 1.41, "hydrostatic_bulk_modulus_GPa": 56.4}, "structure": {"cell": {"a": 4.11, "c": 20.158}, "sites": [["Ca", "6c", 0, 0, 0.2471], ["Se", "3a", 0, 0, 0], ["S", "3b", 0, 0, 0.5]], "relaxed_in": "r²SCAN", "starting_structure": "a calculated one from the Alexandria database"}, "ground_state": {"method": "r²SCAN", "program": "dft", "energy_above_hull_meV_per_atom": 7, "band_gap_eV": 2.55, "magnetic_order": "none"}, "notes_on_the_results": {"notes": ["With 2% less and more volume (steps of 0.02 in ln V), and the shape and atoms relaxed, the pressure changes by +1.17 and −1.08 GPa, which is a bulk modulus of 56.4 GPa. Each 1% of volume changes a by 0.34% and c by 0.33%.", "The r²SCAN gap changes by −49 meV when squeezed and by +47 meV when stretched, so dE/d ln V is 2.40 eV and dE/dP is −42.5 meV per GPa.", "The least direct gap changes by −29 meV when squeezed and by +27 meV when stretched, so its dE/d ln V is 1.41 eV and its dE/dP is −25.0 meV per GPa."]}, "run_times": {"this_property": ["r²SCAN relaxation in a fixed cell, 5 runs (4 atoms, 500 k-points): from 9 s (1 step) to 12 s (2 steps) on 4 vCPUs (AMD EPYC), summing to 51 s.", "r²SCAN single point with band energies, 3 runs (4 atoms, 108 k-points, bands at 39 k-points): 7 to 8 s each on 4 vCPUs (AMD EPYC), summing to 22 s.", "Together these used 4.9 vCPU-minutes."]}}